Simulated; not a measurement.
{"formula": "LaPd2Ga2", "space_group": "P4/nmm", "property": "optical response and colour of a metal", "method": {"name": "r²SCAN", "program": "dft", "known_error": "In our tests on 21 metals, its reflectance near 633 nm missed the measured one by 4 percentage points in the median, but by 19 to 28 in copper, TiN and AuAl₂, and in an earlier test by 38 in VN."}, "notes": ["The spectrum is that of independent particles, without local fields or spin–orbit coupling. The free electrons' damping isn't calculated, but taken as 0.1 eV. The transitions between bands are smeared by 0.1 eV, and their lifetimes, which would smooth peaks and dips, are left out.", "A reflectance is a flat surface's at normal incidence, and the colour is that of its mirror reflection in daylight. They and ε are means over polarisations. The film is free-standing and has that mean ε, and the sunlight is AM1.5G. The sphere is far smaller than the wavelength, and a value for a range is a mean over photon energy.", "r²SCAN misplaces the f levels of La, so the transitions from or to them are unreliable.", "The lowest plasmon is taken as the first energy at which ε₁ rises through zero with an ε₂ under 2, or under 5 if that zero is sharp. The strongest peak of energy loss can lie far higher. Over 8 eV ε₁ often grazes zero, so the plasmon can be many eV wide, and another zero could have counted. Its energy hasn't been tested against measurement."], "caution": "The crystal's structure or ground state is in some doubt; see the notes after the results.", "values": {"unscreened_plasma_energy_of_free_electrons_eV": 4.45, "least_unscreened_plasma_energy_over_polarisations_eV": 2.93, "polarisation_of_plasmon_and_onset": "across c", "lowest_plasmon_eV": 12.5, "interband_onset_eV": null, "reflectance_percent": {"450 nm": 44, "550 nm": 58, "633 nm": 66, "650 nm": 66}, "permittivity_at_633_nm": {"ε1": -9.2, "ε2": 13}, "interband_ε2": {"0.5 eV": 95, "0.75 eV": 56, "1 eV": 40, "1.25 eV": 25, "1.5 eV": 17, "2 eV": 13, "3 eV": 6.8, "5 eV": 6.3}, "plasmonic_quality_−ε1/ε2_at_633_nm": 0.68, "colour_CIELAB": {"L*": 82, "a*": 0, "b*": 14, "C*": 14}, "sunlight_absorbed_by_an_opaque_piece_percent": 34, "daylight_through_a_10_nm_film_percent": 38, "width_of_hyperbolic_range_eV": 0.0, "absorption_of_a_small_sphere_in_water_um2_per_um3": {"400 to 700 nm": 29, "700 to 1350 nm": 4.8}, "mean_interband_ε2_from_800_to_2500_nm": 43}, "structure": {"origin_choice": 2, "cell": {"a": 4.426, "c": 10.008}, "sites": [["La", "2c", 0.25, 0.25, 0.2508], ["Pd", "2a", 0.75, 0.25, 0], ["Pd", "2c", 0.25, 0.25, 0.6284], ["Ga", "2b", 0.75, 0.25, 0.5], ["Ga", "2c", 0.25, 0.25, 0.8779]], "relaxed_in": "r²SCAN", "starting_structure": "a calculated one from the Materials Project"}, "ground_state": {"method": "r²SCAN", "program": "dft", "energy_above_hull_meV_per_atom": 0, "magnetic_order": "none"}, "notes_on_the_results": {"notes": ["The free electrons' plasma energy is 4.45 eV (5.0 across c and 2.9 along c). The plasmon is given for light polarised across c, where the crystal conducts best. That polarisation's ε₁ first rises through zero at 3.17 eV, but with an ε₂ of 6.7 that is too damped to count as a plasmon. The lowest zero that is sharp, or has little loss, is the plasmon at 12.50 eV.", "Up to 8 eV, the mean ε₂ of the transitions between bands has a local peak of 8.4 at 4.4 eV. For light polarised across c, the ε₂ of the transitions between bands is already over 1 at 0.3 eV, the lowest energy that is looked at, so no onset is given. A clear window, in which it stays under 1 just above the plasmon, is looked for only where the plasmon lies under 5 eV.", "At 633 nm, depending on the polarisation, it reflects 64% across c and 71% along c, a contrast of 7 points.", "Between 0.5 and 5 eV, a small sphere of it in water absorbs with its most prominent peak at 2.76 eV, where its cross-section for each volume is 43 μm² per μm³ and ε is −2.9 + 6.3i for the polarisation that absorbs most. By 5 eV that cross-section has risen further, to 74. The sphere's plasmon needs ε₁ near −3.5 and a small ε₂.", "From 6.89 eV to 7.56 eV, ε₁ is negative for one polarisation and positive for another, and that is the widest of several such stretches. But to count as hyperbolic it has to be larger in size than ε₂ in both, and no such range is 0.05 eV wide. Within that stretch it comes nearest at 7.08 eV, where ε is 0.37 + 4.7i across c and −1.4 + 4.8i along c.", "The remaining notes are on the crystal's structure and ground state.", "Learned potentials relaxed some other structures of this formula and put them higher, and DFT didn't calculate them, so one may still be lower."]}, "run_times": {"this_property": ["r²SCAN single point with independent-particle optics (10 atoms, 294 k-points, 101 empty bands): 33 min on 4 vCPUs (AMD EPYC)."]}}